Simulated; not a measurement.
{"formula": "Au3Zn4", "space_group": "R-3m", "property": "optical response and colour of a metal", "method": {"name": "r²SCAN", "program": "dft", "known_error": "In our tests on 21 metals, its reflectance near 633 nm missed the measured one by 4 percentage points in the median, but by 19 to 28 in copper, TiN and AuAl₂, and in an earlier test by 38 in VN."}, "notes": ["The spectrum is that of independent particles, without local fields or spin–orbit coupling. The free electrons' damping isn't calculated, but taken as 0.1 eV. The transitions between bands are smeared by 0.1 eV, and their lifetimes, which would smooth peaks and dips, are left out.", "A reflectance is a flat surface's at normal incidence, and the colour is that of its mirror reflection in daylight. They and ε are means over polarisations. The film is free-standing and has that mean ε, and the sunlight is AM1.5G. The sphere is far smaller than the wavelength, and a value for a range is a mean over photon energy. The dip is the lowest clear local minimum from 390 to 750 nm, and its place is only rough.", "r²SCAN puts the filled d bands of Au too high, so any transitions from them begin too low, in a true metal by some tenths of an eV.", "The lowest plasmon is taken as the first energy at which ε₁ rises through zero with an ε₂ under 2, or under 5 if that zero is sharp."], "values": {"unscreened_plasma_energy_of_free_electrons_eV": 7.07, "least_unscreened_plasma_energy_over_polarisations_eV": 5.96, "polarisation_of_plasmon_and_onset": "across c", "lowest_plasmon_eV": null, "interband_onset_eV": null, "reflectance_percent": {"450 nm": 55, "550 nm": 77, "633 nm": 82, "650 nm": 83}, "permittivity_at_633_nm": {"ε1": -21, "ε2": 12}, "dip_in_reflectance": {"wavelength_nm": 440, "reflectance_percent": 55}, "interband_ε2": {"0.5 eV": 68, "0.75 eV": 70, "1 eV": 49, "1.25 eV": 38, "1.5 eV": 24, "2 eV": 10, "3 eV": 11, "5 eV": 4.2}, "plasmonic_quality_−ε1/ε2_at_633_nm": 1.8, "colour_CIELAB": {"L*": 90, "a*": -1, "b*": 17, "C*": 17}, "sunlight_absorbed_by_an_opaque_piece_percent": 22, "daylight_through_a_10_nm_film_percent": 33, "width_of_hyperbolic_range_eV": 0.0, "absorption_of_a_small_sphere_in_water_um2_per_um3": {"400 to 700 nm": 19, "700 to 1350 nm": 2.1}, "mean_interband_ε2_from_800_to_2500_nm": 50}, "structure": {"cell": {"a": 4.368, "c": 21.203}, "sites": [["Au", "3a", 0, 0, 0], ["Au", "6c", 0, 0, 0.2481], ["Zn", "6c", 0, 0, 0.1282], ["Zn", "6c", 0, 0, 0.3807]], "relaxed_in": "r²SCAN", "starting_structure": "a calculated one from the Alexandria database"}, "ground_state": {"method": "r²SCAN", "program": "dft", "energy_above_hull_meV_per_atom": 8, "magnetic_order": "none"}, "notes_on_the_results": {"notes": ["The free electrons' plasma energy is 7.07 eV (7.6 across c and 6.0 along c). The plasmon is given for light polarised across c, where the crystal conducts best. That polarisation's ε₁ first rises through zero at 7.54 eV, but with an ε₂ of 2.6 that is too damped to count as a plasmon. With such a loss a zero counts only if its width is under a fifth of its energy, and this one's width is 5.95 eV. That polarisation has no plasmon up to 22 eV.", "Up to 8 eV, the mean ε₂ of the transitions between bands has a local peak of 11 at 3.0 eV. For light polarised across c, the ε₂ of the transitions between bands is already over 1 at 0.3 eV, the lowest energy that is looked at, so no onset is given.", "The absorption of a small sphere of it in water has no strong, clear peak between 0.5 and 5 eV, but rises to 121 μm² per μm³ by 5 eV. The sphere's plasmon needs ε₁ near −3.5 and a small ε₂.", "From 7.04 eV to 7.54 eV, ε₁ is negative for one polarisation and positive for another. But to count as hyperbolic it has to be larger in size than ε₂ in both, and no such range is 0.05 eV wide. Within that stretch it comes nearest at 7.18 eV, where ε is −0.15 + 2.7i across c and 0.15 + 2.6i along c."]}, "run_times": {"this_property": ["r²SCAN single point with independent-particle optics (7 atoms, 500 k-points, 90 bands, k·p interpolation between the k-points): 72 s on 4 vCPUs (Intel Xeon)."]}}